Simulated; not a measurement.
{"formula": "LaRhPd4", "space_group": "Cmmm", "property": "relaxed structure and formation energy", "method": {"name": "r²SCAN", "program": "dft", "known_error": "On alloys and other crystals with few anions or none in our tests, it missed measured formation enthalpies by 0.05 eV per atom and volumes by 1.5% on average. Its competing phases and elements may have used any of our builds. Put on one zero, their energies agreed within 0.13 meV per atom in nine of ten, but about one magnetic run in fifty ended in another state."}, "notes": ["A learned potential took the relaxation's first steps, and DFT finished it. No distortion of lower symmetry was looked for, except any that an order of spins or orbitals brings, so the crystal may be unstable against one.", "The hull is built from a list of measured and predicted phases of these elements, in the same method. Most of those were relaxed by a learned potential and then loosely by DFT, which in a few left the potential's cell as it was.", "In our tests the cohesive energies of 22 transition metals missed by 0.4 eV per atom on average, and a compound carries its elements' errors in proportion.", "The states at the Fermi level are averaged over about 0.1 eV.", "A label such as Pd1 counts that element's sites, in the structure's order.", "The formation energy is relative to double hcp La, fcc Rh and fcc Pd (ferromagnetic in r²SCAN, unlike the real metal; the moments lower that metal by about 10 meV per Pd atom).", "Our list of phases has no other structure of this formula, so none was compared."], "values": {"formation_energy_eV_per_atom": -0.52, "energy_above_hull_meV_per_atom": 51, "cohesive_energy_eV_per_atom": 4.82, "band_gap_eV": 0.0, "states_at_fermi_level_per_eV_per_atom": 0.79, "unenhanced_sommerfeld_coefficient_mJ_per_K2_per_mol_of_atoms": 1.85, "density_g_per_cm3": 10.17, "volume_Å3_per_atom": 18.17, "magnetic_order": "none", "dimensions_of_bonding": 3, "is_polar": false, "nearest_neighbours_Å": {"Rh–Pd": 2.66, "La–Pd": 3.07}, "neighbours": {"La": "14 Pd (4 at 3.07, 2 at 3.11 and 8 at 3.46 Å) and 4 Rh at 3.48 Å", "Rh": "8 Pd at 2.66 Å and 4 La at 3.48 Å [icosahedron]", "Pd1": "2 Rh at 2.66 Å, 6 Pd (2 at 2.69 and 4 at 2.71 Å) and 4 La at 3.46 Å [icosahedron]", "Pd2": "2 Rh at 2.66 Å, 7 Pd (4 at 2.71, 1 at 2.96 and 2 at 3.14 Å) and 3 La (2 at 3.07 and 1 at 3.11 Å)"}, "lowest_mixture_of_other_formulas": [{"formula": "LaPd5", "space_group": "P6/mmm", "share_of_atoms": 0.5, "formation_energy_eV_per_atom": -0.594, "structure_is_from": "the Materials Project"}, {"formula": "LaPd3", "space_group": "Pm-3m", "share_of_atoms": 0.333, "formation_energy_eV_per_atom": -0.82, "structure_is_from": "the Materials Project"}, {"formula": "Rh", "share_of_atoms": 0.167}], "energy_above_that_mixture_meV_per_atom": 51}, "structure": {"cell": {"a": 5.385, "b": 9.176, "c": 4.413}, "sites": [["La", "2a", 0, 0, 0], ["Rh", "2c", 0.5, 0, 0.5], ["Pd", "4f", 0.25, 0.25, 0.5], ["Pd", "4i", 0, 0.3386, 0]], "relaxed_in": "r²SCAN", "before_relaxation": {"source": "a guess, made by putting other elements into another crystal's structure, and relaxing or resizing it with learned potentials", "space_group": "Cmmm", "cell": {"a": 5.352, "b": 9.191, "c": 4.45}, "sites": [["La", "2a", 0, 0, 0], ["Rh", "2c", 0.5, 0, 0.5], ["Pd", "4f", 0.25, 0.25, 0.5], ["Pd", "4i", 0, 0.3384, 0]]}}, "notes_on_the_results": {"notes": ["The relaxed crystal is itself among the listed phases, one built by analogy with a form of LaNi₄Rh.", "No lower state came from starting with parallel or opposed spins."]}, "run_times": {"relaxation_and_ground_state": ["The learned potential PET-MAD, first guess at the structure, which DFT may not use (6 atoms): 12 s on 4 vCPUs (AMD EPYC).", "r²SCAN single point, 12 runs: from 8 s (6 atoms, 288 k-points, spin-polarised, light settings) to 39 s (12 atoms, 144 k-points, spin-polarised, light settings) on 4 vCPUs (AMD EPYC), summing to 3.9 min.", "r²SCAN single point, 2 runs (12 atoms, spin-polarised, light settings): 11 s (150 k-points) and 16 s (168 k-points) on 16 vCPUs (AMD EPYC).", "r²SCAN relaxation (6 atoms, 336 k-points, 7 steps): 24 s on 4 vCPUs (AMD EPYC).", "r²SCAN single point with band energies (6 atoms, 420 k-points, bands at 315 k-points): 10 s on 16 vCPUs (AMD EPYC).", "Together these used 28 vCPU-minutes."]}}